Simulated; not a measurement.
{"formula": "ZrTi2Si", "space_group": "Cmcm", "property": "electric field gradients and quadrupole couplings", "method": {"name": "r²SCAN", "program": "dft", "known_error": "In our tests on 74 crystals, 83 quadrupole couplings of various elements lay typically 10% from the measured ones, and within 25% four times in five, though small ones can be far off."}, "notes": ["The gradients are for atoms at rest. Vzz is the tensor's principal value of largest size. A coupling is the size of eQVzz/h, for the isotope's tabulated quadrupole moment Q (Stone, IAEA, INDC(NDS)-0833, 2021)."], "caution": "Some of these results are doubtful; see the notes after them.", "structure": {"cell": {"a": 3.507, "b": 10.197, "c": 7.941}, "sites": [["Zr", "4c", 0, 0.0562, 0.25], ["Ti", "8f", 0, 0.3605, 0.0424], ["Si", "4c", 0, 0.7669, 0.25]], "relaxed_in": "r²SCAN", "starting_structure": "a calculated one from the Alexandria database"}, "values": {"sites": {"Zr": {"Vzz_1e21_V_per_m2": -6.55, "asymmetry": 0.8, "isotope": "91Zr", "quadrupole_coupling_size_MHz": 27.9, "highest_NQR_line_MHz": 7.61}, "Ti": {"Vzz_1e21_V_per_m2": 1.72, "asymmetry": 0.36, "Vzz_axis": "along a", "isotope": "49Ti", "quadrupole_coupling_size_MHz": 10.3, "highest_NQR_line_MHz": 2.18}, "Si": {"Vzz_1e21_V_per_m2": -0.54, "asymmetry": 0.74}}}, "ground_state": {"method": "r²SCAN", "program": "dft", "energy_above_hull_meV_per_atom": 83, "magnetic_order": "none"}, "notes_on_the_results": {"notes": ["At Zr and Si, a coarser mesh of k-points may change the gradient by up to a quarter, or by 0.04 × 10²¹ V/m² where it is small.", "Where the asymmetry is near 1, Vzz's sign and axis say little."]}, "run_times": {"this_property": ["r²SCAN single point with electric field gradients, 2 runs (8 atoms): 7 s (1,280 k-points) and 23 s (2,688 k-points) on 16 vCPUs."]}}